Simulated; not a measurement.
{"formula": "K5HF4", "space_group": "C2/m", "property": "refractive index and optical absorption", "method": {"name": "r²SCAN by independent particles, moved to HSE06's gap, without excitons, local fields, phonons or spin–orbit coupling", "program": "dft", "known_error": "In our tests on 54 crystals with direct gaps over 1.2 eV, it missed the refractive index measured below the gap by 3% on average, while Abbe numbers were about a quarter too high, and absorption near the edge was often only half the measured."}, "notes": ["The onsets rest on HSE06's gap, which is too narrow in such halides, and leave out excitons, which lower a real edge and so take back part of that error. In our tests on five, that gap lay from 1.5 eV under the measured edge of absorption to 0.3 above it.", "Coordinates of k are in the reciprocal axes of the conventional cell.", "The remaining notes are on the crystal's structure and ground state.", "The gap in r²SCAN is typically 20 to 30% too narrow, by our tests."], "values": {"refractive_index_at_long_wavelengths": 1.44, "electronic_permittivity": 2.07, "refractive_index_at_589_nm": 1.45, "birefringence_at_long_wavelengths": 0.001, "birefringence_at_589_nm": 0.001, "abbe_number": 51, "onset_of_direct_absorption_at_1_per_μm_eV": 5.89, "onset_above_band_gap_eV": 0.54, "onset_of_direct_absorption_at_10_per_μm_eV": 6.11, "direct_absorption_at_589_nm_per_μm": 0, "efficiency_of_an_ideal_solar_cell_0.5_μm_thick_by_direct_absorption_percent": 0.0}, "structure": {"cell": {"a": 12.589, "b": 3.798, "c": 9.299, "beta": 119.52}, "sites": [["K", "2a", 0, 0, 0], ["K", "4i", 0.2017, 0, 0.8053], ["K", "4i", 0.3959, 0, 0.6046], ["H", "2c", 0, 0, 0.5], ["F", "4i", 0.201, 0, 0.2973], ["F", "4i", 0.4013, 0, 0.0992]], "relaxed_in": "r²SCAN", "starting_structure": "a calculated one from the Alexandria database"}, "ground_state": {"method": "r²SCAN", "program": "dft", "energy_above_hull_meV_per_atom": 3, "magnetic_order": "none"}, "notes_on_the_results": {"notes": ["Every transition is moved up by 0.81 eV, which makes the least direct gap 5.88 eV, as in HSE06. The band gap in HSE06 is 5.35 eV, and without phonons nothing is absorbed between the two.", "The transition across r²SCAN's least direct gap, at the zone-boundary point k = (0, 0, 0.5), is allowed: its Kane energy 2|p|²/m is 1.27 eV, as a mean over polarisations.", "Some polarisation reaches 1 per μm at 5.88 eV, and at 6.18 eV all of them do, a spread of 0.29 eV. The first polarisation lies nearly perpendicular to the ab plane and the last along b, 90° apart.", "Up to 13 eV, the mean ε₂, smoothed by 0.1 eV, has peaks of 1.5 at 6.5 eV, 1.1 at 7.2 eV, 1.2 at 10.3 eV and 1.6 at 11.6 eV."]}, "run_times": {"this_property": ["HSE06 single point with band energies (10 atoms, 30 k-points, bands at 4 k-points): 14 s on 16 vCPUs (Intel Xeon).", "r²SCAN single point with independent-particle optics (10 atoms, 108 k-points, 76 bands, k·p interpolation between the k-points): 40 s on 4 vCPUs (Intel Xeon).", "r²SCAN single point with independent-particle optics (10 atoms, 108 k-points, 1 k-point for the optics, 23 empty bands): 16 s on 4 vCPUs (Intel Xeon).", "Together these used 7.5 vCPU-minutes."]}}